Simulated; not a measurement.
{"formula": "Y(OH)3", "space_group": "P6_3/m", "property": "refractive index and optical absorption", "method": {"name": "r²SCAN by independent particles, moved to HSE06's gap, without excitons, local fields, phonons or spin–orbit coupling", "program": "dft", "known_error": "In our tests on 54 crystals with direct gaps over 1.2 eV, it missed the refractive index measured below the gap by 3% on average, while Abbe numbers were about a quarter too high, and absorption near the edge was often only half the measured."}, "notes": ["The remaining notes are on the crystal's structure and ground state.", "The gap in r²SCAN is typically 20 to 30% too narrow, by our tests."], "caution": "The crystal's structure or ground state is in some doubt; see the notes after the results.", "structure": {"cell": {"a": 6.28, "c": 3.532}, "sites": [["Y", "2c", "1/3", "2/3", 0.25], ["O", "6h", 0.396, 0.0846, 0.25], ["H", "6h", 0.2767, 0.1381, 0.25]], "relaxed_in": "r²SCAN", "starting_structure": "a measured one from the Crystallography Open Database"}, "values": {"refractive_index_at_long_wavelengths": 1.73, "electronic_permittivity": 2.99, "refractive_index_at_589_nm": 1.75, "refractive_index_at_589_nm_by_polarisation": {"across c": 1.74, "along c": 1.76}, "birefringence_at_long_wavelengths": 0.022, "birefringence_at_589_nm": 0.025, "abbe_number": 59, "onset_of_direct_absorption_at_1_per_μm_eV": 5.61, "onset_above_band_gap_eV": 0.06, "onset_of_direct_absorption_at_10_per_μm_eV": 6.63, "direct_absorption_at_589_nm_per_μm": 0, "efficiency_of_an_ideal_solar_cell_0.5_μm_thick_by_direct_absorption_percent": 0.0}, "ground_state": {"method": "r²SCAN", "program": "dft", "energy_above_hull_meV_per_atom": 0, "magnetic_order": "none"}, "notes_on_the_results": {"notes": ["Every transition is moved up by 1.14 eV, which makes the least direct gap 5.55 eV, as in HSE06. That is also its band gap.", "The transition across r²SCAN's least direct gap, at Γ, is allowed: its Kane energy 2|p|²/m is 1.54 eV, as a mean over polarisations (0.00 across c and 4.6 along c).", "Some polarisation reaches 1 per μm at 5.56 eV, and at 6.28 eV all of them do, a spread of 0.72 eV. By axis, it is first reached at 6.28 eV across c and 5.56 eV along c.", "Up to 13 eV, the mean ε₂, smoothed, has peaks of 0.61 at 6.8 eV, 4.9 at 10.2 eV and 5.8 at 11.2 eV.", "The onsets share the error of HSE06's gap. In our tests on crystals other than halides to which it gave 4 to 6 eV, HSE06 missed 14 measured band gaps by 0.4 eV on average, nearly always too narrow, and 28 edges of absorption by as much, either way.", "The remaining notes are on the crystal's structure and ground state.", "Learned potentials relaxed some other structures of this formula and put them higher, and DFT didn't calculate them, so one may still be lower."]}, "run_times": {"this_property": ["HSE06 single point with band energies (14 atoms, 54 k-points, bands at 1 k-point): 12 s on 16 vCPUs (AMD EPYC).", "r²SCAN single point with independent-particle optics, 2 runs (14 atoms, 200 k-points): 6 s (1 k-point for the optics, 31 empty bands) and 4.2 min (42 empty bands) on 4 vCPUs (AMD EPYC).", "Together these used 20 vCPU-minutes."]}}